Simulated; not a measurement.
{"formula": "Ca2RhAu3Ga4", "space_group": "P-4m2", "property": "Mössbauer parameters", "of": {"nucleus": "197Au"}, "method": {"name": "r²SCAN", "program": "dft", "known_error": "Those of linear gold(I) were 11 to 38% too small, and those of square-planar gold(III) up to 1.9 mm/s off, most of all where the measured one is near zero."}, "notes": ["Spin–orbit coupling is left out, which can move the gradients at and beside Au. In our tests it moved some heavy elements' by next to nothing, and Bi's in Bi₂Se₃ by over half.", "The line was fitted to shifts from −1.47 to +2.45 mm/s, so one outside that range may be further off."], "structure": {"cell": {"a": 4.16, "c": 11.185}, "sites": [["Ca", "2g", 0, 0.5, 0.2489], ["Rh", "1a", 0, 0, 0], ["Au", "1b", 0.5, 0.5, 0], ["Au", "2g", 0, 0.5, 0.6444], ["Ga", "1c", 0.5, 0.5, 0.5], ["Ga", "1d", 0, 0, 0.5], ["Ga", "2g", 0, 0.5, 0.8709]], "relaxed_in": "r²SCAN", "starting_structure": "a calculated one from the Alexandria database"}, "values": {"sites": {"Au1": {"isomer_shift_mm_per_s": null, "quadrupole_splitting_mm_per_s": 1.4, "Vzz_1e21_V_per_m2": 13.2, "asymmetry": 0, "Vzz_axis": "along c"}, "Au2": {"isomer_shift_mm_per_s": null, "quadrupole_splitting_mm_per_s": -1.02, "Vzz_1e21_V_per_m2": -9.59, "asymmetry": 0.19, "Vzz_axis": "along c (towards a neighbouring Ga)"}}}, "ground_state": {"method": "r²SCAN", "program": "dft", "energy_above_hull_meV_per_atom": 32, "magnetic_order": "none"}, "notes_on_the_results": {"notes": ["The parameters are for atoms at rest. Velocities are for the γ ray of 77.3 keV. The splitting has the sign of eQVzz, for the ground level's tabulated quadrupole moment Q of +547 mb (Stone, IAEA, INDC(NDS)-0833, 2021). A site's number counts its element's sites in the structure's order.", "At Au1 the isomer shift comes out as +3.03 mm/s.", "At Au2 the isomer shift comes out as +4.85 mm/s.", "By Löwdin's projections in the DFT code, Au1's d orbitals hold 9.54 electrons, and dxy + dx²−y² − (dxz + dyz)/2 − dz² is −0.03, with z along the axis of Vzz; Au2's d orbitals hold 9.57 electrons, and dxy + dx²−y² − (dxz + dyz)/2 − dz² is +0.02, with z along the axis of Vzz. These counts move charge from anions to cations, so they compare only between sites with like neighbours, and to about 0.03 electron. A positive imbalance makes Vzz more positive, but uneven p orbitals, which aren't counted, often outweigh it.", "The isomer shift is against a source in Pt, from the density at the nucleus by a straight line that is fitted to the measured shifts of 12 sites. It misses those by nearly a fifth of their range, so the shift isn't given as a value."]}, "run_times": {"this_property": ["r²SCAN single point with electric field gradients (10 atoms, 1,960 k-points): 3.5 min on 4 vCPUs (Intel Xeon).", "r²SCAN single point with electric field gradients on a coarser k-mesh as a check (10 atoms, 968 k-points): 84 s on 4 vCPUs (Intel Xeon).", "r²SCAN single point (10 atoms, 432 k-points): 40 s on 4 vCPUs (Intel Xeon).", "Together these used 22 vCPU-minutes."]}}